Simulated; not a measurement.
{"formula": "Ag2HgI4", "space_group": "I-4", "property": "Seebeck coefficient against doping and temperature", "of": {"carriers": "holes"}, "method": {"name": "Boltzmann equation at a constant relaxation time, on HSE06's bands with spin–orbit coupling, as our own script fitted them to its levels and r²SCAN's", "program": "The DFT code and BoltzTraP2 26.3.1", "known_error": "In our only tests with gaps over 1 eV in r²SCAN, on three oxides and TiCoSb, whose gaps reach 2.2 eV, it fell short of all 14 measured coefficients, typically by a third."}, "notes": ["BoltzTraP2 interpolated the bands from 100 k-points that symmetry leaves distinct, and misses further points near the edges by about 1 meV.", "Each mass is that of one parabolic band with as many holes and the same conductivity or Seebeck coefficient.", "The values without an axis are for grains of all orientations side by side.", "While one sign of carrier conducts, the coefficient depends on how the relaxation time changes with energy, and not on its length. The second set of values has scattering in proportion to the density of states, which in doped crystals missed measurements by more, nearly always falling short, and sometimes had the wrong sign.", "The highest power factor is sought among the dopings of 10¹⁷ to 10²¹ per cm³ that give the coefficient the carriers' own sign, and leave the Fermi level within 0.5 eV of the gap.", "Doping only moves the Fermi level in the static crystal's bands, which is crude at 10²¹ per cm³. Phonon drag and polarons are left out, and whether the crystal can be so doped or so heated isn't calculated.", "The remaining notes are on the crystal's structure and ground state.", "r²SCAN+rVV10 puts Cu's and Ag's filled d levels too high, so such a compound's gap is typically 1 to 2 eV too narrow, and can close.", "With spin–orbit coupling a gap in r²SCAN+rVV10 is usually too narrow, so it needn't be nearer the real one than the gap without."], "structure": {"cell": {"a": 6.344, "c": 12.636}, "sites": [["Ag", "2a", 0, 0, 0], ["Ag", "2c", 0, 0.5, 0.25], ["Hg", "2b", 0, 0, 0.5], ["I", "8g", 0.23, 0.2703, 0.635]], "relaxed_in": "r²SCAN+rVV10", "starting_structure": "a measured one from the Crystallography Open Database"}, "values": {"net_doping_per_cm3": [1e+18, 1e+19, 1e+20, 1e+21], "seebeck_coefficient_microvolt_per_K": {"300 K": [500, 309, 146, 42], "600 K": [613, 416, 228, 81], "900 K": [671, 473, 280, 111]}, "seebeck_coefficient_with_scattering_by_density_of_states_microvolt_per_K": {"300 K": [395, 212, 91, 18], "600 K": [529, 334, 161, 39], "900 K": [596, 399, 212, 59]}, "seebeck_coefficient_by_axis_microvolt_per_K": {"a": {"300 K": [493, 303, 144, 42], "600 K": [611, 414, 227, 81], "900 K": [671, 473, 279, 110]}, "c": {"300 K": [514, 321, 148, 40], "600 K": [616, 419, 228, 79], "900 K": [672, 474, 280, 111]}}, "conductivity_over_relaxation_time_1e18_per_ohm_m_s": {"300 K": [0.034, 0.34, 3.2, 29], "600 K": [0.032, 0.32, 3.1, 28], "900 K": [0.03, 0.3, 3.0, 26]}, "conductivity_over_relaxation_time_by_axis_1e18_per_ohm_m_s": {"a": {"300 K": [0.035, 0.34, 3.2, 29], "600 K": [0.032, 0.32, 3.1, 28], "900 K": [0.03, 0.3, 2.9, 26]}, "c": {"300 K": [0.032, 0.32, 3.3, 29], "600 K": [0.032, 0.32, 3.2, 28], "900 K": [0.03, 0.3, 3.0, 27]}}, "fermi_level_below_the_valence_band_top_eV": {"300 K": [-0.07, -0.01, 0.07, 0.28], "600 K": [-0.22, -0.1, 0.03, 0.27], "900 K": [-0.39, -0.21, -0.02, 0.25]}, "conductivity_mass_in_electron_masses": {"300 K": [0.83, 0.84, 0.87, 0.98], "600 K": [0.89, 0.89, 0.9, 1.0], "900 K": [0.94, 0.94, 0.95, 1.1]}, "seebeck_mass_in_electron_masses": {"300 K": [1.1, 1.1, 1.3, 1.4], "600 K": [1.3, 1.3, 1.3, 1.4], "900 K": [1.3, 1.3, 1.3, 1.4]}, "highest_power_factor_over_relaxation_time_1e10_W_per_m_K2_s": {"300 K": 7.1, "600 K": 20, "900 K": 34}, "doping_at_that_power_factor_per_cm3": {"300 K": 2e+20, "600 K": 4e+20, "900 K": 6e+20}, "seebeck_coefficient_at_that_power_factor_microvolt_per_K": {"300 K": 114, "600 K": 130, "900 K": 148}, "gap_of_these_bands_eV": 1.91}, "ground_state": {"method": "r²SCAN+rVV10", "program": "dft", "energy_above_hull_meV_per_atom": 5, "magnetic_order": "none"}, "notes_on_the_results": {"notes": ["The bands are r²SCAN's, corrected by a fit to HSE06's own levels at 35 k-points. Near the edges the fit misses a point that is left out of it by about 2 meV, on average.", "The bands have a gap of 1.91 eV, against a gap of 1.34 eV in r²SCAN with spin–orbit coupling.", "Within 0.3 eV of their top, the valence bands have maxima at Γ (one valley) and at Γ (one valley, 0.05 eV lower)."]}, "run_times": {"this_property": ["r²SCAN single point, 2 runs (7 atoms): 9 s (36 k-points) and 15 s (144 k-points) on 4 vCPUs (AMD EPYC).", "r²SCAN single point with band energies, 2 runs (7 atoms, 36 k-points): 9 s (bands at 3 k-points) and 19 s (bands at 49 k-points) on 4 vCPUs (AMD EPYC).", "r²SCAN+SOC single point with band energies, 3 runs (7 atoms, 36 k-points): from 18 s (bands at 26 k-points) to 32 s (bands at 65 k-points) on 16 vCPUs (AMD EPYC), summing to 76 s.", "r²SCAN+SOC single point with band energies (7 atoms, 36 k-points, bands at 5 k-points): 26 s on 4 vCPUs (AMD EPYC).", "Gaussian-process model of a hybrid's correction to the bands, 3 runs: 1 to 2 s each on 4 vCPUs (AMD EPYC), summing to 4 s.", "HSE06+SOC single point with band energies, 2 runs (7 atoms, 16 k-points, light settings): 82 s (bands at 12 k-points) and 2.1 min (bands at 18 k-points) on 16 vCPUs (AMD EPYC).", "BoltzTraP2, band interpolation and Boltzmann transport (7 atoms, 12 bands, 100 irreducible k-points): 4 s on 4 vCPUs (AMD EPYC).", "BoltzTraP2, band interpolation and search for valleys (7 atoms, 12 bands, 100 irreducible k-points): 2 s on 4 vCPUs (AMD EPYC).", "Together these used 82 vCPU-minutes."]}}